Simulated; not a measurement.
{"formula": "Ba3Ga2(HPO3)6", "space_group": "R-3", "property": "elastic stiffness", "method": {"name": "r²SCAN, from the stresses under strains of about 1% with the atoms relaxed, at 0 K", "program": "dft", "known_error": "In our tests of r²SCAN on semiconductors and insulators without moments, the bulk modulus was typically 6% from the measured one (167 crystals), and the shear modulus 4%, mostly too high (57)."}, "notes": ["The constants are the independent ones, in Voigt's notation, with x along a and y in the plane of a and b.", "The first three moduli are a polycrystal's, as Hill's means of Reuss's and Voigt's bounds, and they give the sound speeds and the Debye temperature. The hydrostatic bulk modulus is a single crystal's, in the limit of zero pressure. The minimum conductivity is Cahill's estimate of what vibrations alone would carry in the same solid fully disordered, at high temperature, and isn't the crystal's.", "An elastically stable crystal can still have unstable vibrations.", "The remaining notes are on the crystal's structure and ground state.", "The gap in r²SCAN is typically 20 to 30% too narrow, by our tests."], "values": {"bulk_modulus_GPa": 63.9, "shear_modulus_GPa": 33.3, "young_modulus_GPa": 85.2, "poisson_ratio": 0.28, "elastically_stable": true, "elastic_constants_GPa": {"C11": 93.7, "C12": 35.1, "C13": 48.8, "C33": 139, "C44": 37.9, "C14": -1.8, "C15": 3.5}, "density_g_per_cm3": 3.77, "hydrostatic_bulk_modulus_GPa": 62.1, "bulk_modulus_bounds_GPa": [62.1, 65.8], "shear_modulus_bounds_GPa": [32.7, 33.9], "universal_anisotropy_index": 0.24, "bulk_over_shear_modulus": 1.92, "young_moduli_along_x_y_z_GPa": [71.7, 71.7, 102], "linear_compressibilities_along_x_y_z_per_TPa": [6.87, 6.87, 2.37], "longitudinal_sound_speed_km_per_s": 5.36, "transverse_sound_speed_km_per_s": 2.97, "mean_sound_speed_km_per_s": 3.31, "debye_temperature_K": 420, "minimum_lattice_thermal_conductivity_W_per_m_K": 1.1}, "structure": {"cell": {"a": 15.739, "c": 12.699}, "sites": [["Ba", "18f", 0.0088, 0.2606, 0.9176], ["Ga", "3a", 0, 0, 0], ["Ga", "9e", 0.5, 0, 0], ["H", "18f", 0.027, 0.8806, 0.5655], ["H", "18f", 0.0345, 0.9311, 0.7565], ["P", "18f", 0.0202, 0.1512, 0.1795], ["P", "18f", 0.0515, 0.8067, 0.5533], ["O", "18f", 0.0236, 0.5241, 0.2828], ["O", "18f", 0.0369, 0.2896, 0.4046], ["O", "18f", 0.0467, 0.8109, 0.855], ["O", "18f", 0.0593, 0.1192, 0.0848], ["O", "18f", 0.0592, 0.7941, 0.4346], ["O", "18f", 0.1074, 0.8879, 0.2431]], "relaxed_in": "r²SCAN", "starting_structure": "a measured one from the Crystallography Open Database"}, "ground_state": {"method": "r²SCAN", "program": "dft", "energy_above_hull_meV_per_atom": 0, "magnetic_order": "none"}, "run_times": {"this_property": ["r²SCAN relaxation in a fixed cell for the elastic constants, 5 runs (70 atoms, 3×3×3 k-mesh): from 41 s to 2.0 min (both of those: 6 steps) on 16 vCPUs, summing to 5.9 min."]}}